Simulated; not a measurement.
{"formula": "Ti4PN2S", "space_group": "P-6m2", "property": "relaxed structure and formation energy", "method": {"name": "r²SCAN", "program": "dft", "known_error": "On compounds other than oxides and halides in our tests, it missed measured formation enthalpies by 0.06 eV per atom and volumes by 1.6% on average. Its competing phases and elements may have used any of our builds. Put on one zero, their energies agreed within 0.13 meV per atom in nine of ten, but about one magnetic run in fifty ended in another state."}, "notes": ["A learned potential took the relaxation's first steps, and DFT finished it. No distortion of lower symmetry was looked for, except any that an order of spins or orbitals brings, so the crystal may be unstable against one.", "The hull is built from a list of measured and predicted phases of these elements, in the same method. Most of those were relaxed by a learned potential and then loosely by DFT, which in a few left the potential's cell as it was.", "In our tests the cohesive energies of 22 transition metals missed by 0.4 eV per atom on average, and a compound carries its elements' errors in proportion.", "The states at the Fermi level are averaged over about 0.1 eV.", "A label such as Ti1 counts that element's sites, in the structure's order.", "Our list of phases has no other structure of this formula, so none was compared."], "values": {"formation_energy_eV_per_atom": -1.663, "energy_above_hull_meV_per_atom": 50, "cohesive_energy_eV_per_atom": 5.99, "band_gap_eV": 0.0, "states_at_fermi_level_per_eV_per_atom": 0.4, "unenhanced_sommerfeld_coefficient_mJ_per_K2_per_mol_of_atoms": 0.95, "density_g_per_cm3": 4.83, "volume_Å3_per_atom": 12.13, "magnetic_order": "none", "dimensions_of_bonding": 3, "is_polar": false, "nearest_neighbours_Å": {"Ti–N": 2.12, "Ti–P": 2.5, "Ti–S": 2.5}, "neighbours": {"Ti1": "3 N at 2.12 Å, 3 S at 2.50 Å and 10 Ti (3 at 2.83, 6 at 3.17 and 1 at 3.41 Å) [TiN₃S₃ octahedron, angles 79 to 97°]", "Ti2": "3 N at 2.14 Å, 3 P at 2.50 Å and 10 Ti (3 at 2.83, 6 at 3.17 and 1 at 3.41 Å) [TiN₃P₃ octahedron, angles 79 to 96°]", "P": "6 Ti at 2.50 Å", "N": "6 Ti (3 at 2.12 and 3 at 2.14 Å)", "S": "6 Ti at 2.50 Å"}, "lowest_mixture_of_other_formulas": [{"formula": "TiN", "space_group": "Fm-3m", "share_of_atoms": 0.5, "formation_energy_eV_per_atom": -1.943, "structure_is_from": "the Materials Project"}, {"formula": "TiP", "space_group": "P6_3/mmc", "share_of_atoms": 0.25, "formation_energy_eV_per_atom": -1.314, "structure_is_from": "the Materials Project"}, {"formula": "TiS", "space_group": "P-6m2", "share_of_atoms": 0.25, "formation_energy_eV_per_atom": -1.651, "structure_is_from": "the Materials Project"}], "energy_above_that_mixture_meV_per_atom": 50}, "structure": {"cell": {"a": 3.172, "c": 11.136}, "sites": [["Ti", "2g", 0, 0, 0.3471], ["Ti", "2h", "1/3", "2/3", 0.153], ["P", "1a", 0, 0, 0], ["N", "2i", "2/3", "1/3", 0.2516], ["S", "1d", "1/3", "2/3", 0.5]], "relaxed_in": "r²SCAN", "before_relaxation": {"source": "a calculated one from the Open Quantum Materials Database", "space_group": "P-6m2", "cell": {"a": 3.165, "c": 11.19}, "sites": [["Ti", "2g", 0, 0, 0.3478], ["Ti", "2h", "1/3", "2/3", 0.1532], ["P", "1a", 0, 0, 0], ["N", "2i", "2/3", "1/3", 0.2515], ["S", "1d", "1/3", "2/3", 0.5]]}}, "notes_on_the_results": {"notes": ["Through its 3 N and 3 S, Ti1 shares a face with 1 Ti, edges with 9 Ti, and corners with 9 Ti (Ti–N/S–Ti 137 to 179°). Through its 3 P and 3 N, Ti2 shares a face with 1 Ti, edges with 9 Ti, and corners with 9 Ti (Ti–N/P–Ti 137 to 179°).", "The formation energy is relative to ω-Ti (lower in r²SCAN than its usual form), black P (measured enthalpies usually start from red P or else from white P, which lies higher), N₂ molecules and orthorhombic S₈.", "No lower state came from starting with parallel spins."]}, "run_times": {"relaxation_and_ground_state": ["The learned potential PET-MAD, first guess at the structure, which DFT may not use (8 atoms): 17 s on 4 vCPUs (AMD EPYC).", "r²SCAN single point, 5 runs (8 atoms): from 7 s (484 k-points, light settings) to 11 s (484 k-points, spin-polarised, light settings) on 4 vCPUs (AMD EPYC), summing to 48 s.", "r²SCAN relaxation (8 atoms, 576 k-points, 6 steps): 18 s on 4 vCPUs (AMD EPYC).", "r²SCAN relaxation (8 atoms, 1,280 k-points, 5 steps): 8 s on 16 vCPUs (AMD EPYC).", "r²SCAN single point with band energies (8 atoms, 576 k-points, bands at 204 k-points): 18 s on 4 vCPUs (AMD EPYC).", "Together these used 8.9 vCPU-minutes."]}}